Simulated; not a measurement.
{"formula": "Co2FeAl", "space_group": "P4/mmm", "property": "Bader charges", "method": {"name": "r²SCAN, with Bader's analysis of the density", "program": "our DFT code", "known_error": "In our tests on over 100 crystals, our DFT code's and VASP's mean charges of an element differed by 0.01 e in the median, and by about 0.3 e at most, in perchlorates, where our DFT code's match a calculation with all the electrons."}, "notes": ["A Bader charge is not an oxidation state: in a salt it's usually smaller, and in an alloy it also counts how the atoms share the space.", "Our own script averages the atoms' charges, and gives any maximum of the density on a bond between two like atoms of a non-metal or metalloid to those atoms.", "Electrons between the atoms, as in an electride, count as an atom's unless the density has a maximum there.", "The remaining notes are on the crystal's structure and ground state.", "r²SCAN puts the magnetic metals Cr, Fe and Co too low in energy beside many of their compounds, so one that has been made can seem unstable, most of all where that element is among its competing phases.", "r²SCAN can give a metal moments that are too large, or that the real one lacks, and can choose the wrong order."], "values": {"mean_charges_e": {"Co": -1.1, "Fe": 0.24, "Al": 1.96}, "mean_basin_volumes_Å3": {"Co": 14.7, "Fe": 10.9, "Al": 5.2}}, "structure": {"cell": {"a": 3.983, "c": 2.865}, "sites": [["Co", "2e", 0, 0.5, 0.5], ["Fe", "1a", 0, 0, 0], ["Al", "1c", 0.5, 0.5, 0]], "relaxed_in": "r²SCAN", "starting_structure": "a calculated one from the Open Quantum Materials Database"}, "ground_state": {"method": "r²SCAN", "program": "our DFT code", "energy_above_hull_meV_per_atom": 31, "magnetic_order": "ferromagnetic"}, "notes_on_the_results": {"notes": ["The remaining notes are on the crystal's structure and ground state.", "The crystal lies 31 meV per atom above another structure of this formula, one from the Materials Project in space group Fm-3m."]}, "run_times": {"this_property": ["Our DFT code, r²SCAN single point with Bader charges (4 atoms, 4,608 k-points, spin-polarised): 38 s on 4 vCPUs (AMD EPYC)."]}}